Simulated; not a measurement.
{"property": "formation energy and charge levels of a defect in a 2D semiconductor or insulator", "host": "monolayer InSe (GaSe type)", "formula": "InSe", "defect": "an adatom of Rb", "symbol": "Rb_ad", "series": ["Adatoms on monolayer InSe, with what is put in changing", "Monolayers with Rb as an adatom, with the host changing"], "method": "Plane-wave PAW DFT in our DFT code, on a free-standing monolayer that repeats only in its plane, with no symmetry and no vibrations. r²SCAN+rVV10 made 80 rough relaxations in a cell of 36 sites at one k-point, from different sites, remade bonds, random moves and net spins, and from the lowest neutral shapes among 120 relaxations in a learned potential. The search had no starts from the learned potential PET-MAD. In 3,051 other cases its starts gave a neutral form over 0.1 eV (4% of a typical gap) below the other first starts' in 1.0%, and such a form of another defect in 2.4%. That test covered only neutral states. r²SCAN+rVV10 relaxed the lowest few at each charge in the main cell of 144 sites at Γ, and HSE06, which has no dispersion here, relaxed the lowest few of those, and each charge's shape at the next. r²SCAN+rVV10 also tried HSE06's lowest. rev-vdW-DF2 relaxed only r²SCAN+rVV10's lowest, or failing that HSE06's. Each of these three functionals has its own lattice, which is held. Forces were brought under 0.025 eV/Å. The charges from −2 to +2 were tried. The screened hybrid is a single point on HSE06's structure. It is r²SCAN with a share of exact exchange that follows the sheet's calculated screening, from 14% at short range to 100% at long range. Spin–orbit coupling is only in the values that name it, which are single points with any moment along the normal. Each listed charge's lowest state in the main cell was tested by our DFT code's search for lower electronic states. A charged cell is corrected to a lone defect by our own form of the dielectric-slab correction (after Komsa and others, Phys. Rev. X 4, 031044), with r²SCAN+rVV10's static polarisabilities and the far atoms' potentials.", "lab_check_and_known_error": "This kind missed its lab check for levels, sites and ionisation energies, and passed it for the type of doping. The levels were measured by tunnelling in Mo and W dichalcogenides on substrates, while these sheets are free, and are themselves uncertain by 0.1 to 0.35 eV. With spin–orbit shifts added, HSE06's one-electron levels missed 21 measured depths by 0.30 eV on average (14% of the gap, against a mark of 10%), mostly by being shallower, and ordered 87% of clearly different pairs rightly. Its charge transition levels missed 12 by 0.29 eV (15%), the screened hybrid's by 0.27 (14%), and both ordered only 55% rightly. HSE06 had the measured type of doping in 24 of 26 cases, and the site, shape or spin in 10 of 14, some of them measured on thicker crystals, and two hosts' ionisation energies missed by 3% on average. Before doubtful measurements were set aside those were 25 of 29, 10 of 15 and, for three hosts, 6%. No formation energy was checked against a measurement. In r²SCAN+rVV10, and mostly in Mo and W dichalcogenides, a cell about twice as large moved formation energies and levels by 0.02 eV on average (under 1% of the mean energy or gap), though a shallow carrier's can move by 0.2. In that functional VASP repeated 49 formation energies to 0.02 eV on average (0.7% of their mean size), and 99 levels to under 0.01 eV (0.3% of the gap). In 59 cases from across this kind, a search with three times the starts found an HSE06 state that was over 0.1 eV lower (4% of a typical gap) at 10 of 195 charges, by up to 0.85 eV, though at none in a Mo or W dichalcogenide.", "definitions": "A defect counts as named while its guests stay near their sites and no other atom leaves its own by most of a bond. Other defects of the same atoms, such as swaps, weren't searched in full. Charge transition levels are thermodynamic, between the lowest shapes and spins found at each charge, and include the weakly screened energy of charging a sheet in vacuum. Of the band gaps, only the screened hybrid's and G₀W₀'s have that energy too, so a level just beyond another method's edge (a negative depth) can be inside a free sheet's gap. The screened hybrid's depths can be a few tenths of an eV too large, as its gap is mostly wider than G₀W₀'s and lacks spin–orbit coupling. A substrate or a dielectric would narrow the gap, and make donors and acceptors shallower. A carrier spreads over the cell if its mean weight on the outer half of the atoms is over 60% of that on all. A charge that is only such a carrier isn't counted, and a method that doesn't hold a charge has no value for its levels. A defect that is positive at mid-gap acts as a donor, and one that is negative as an acceptor, while a neutral one may still be a deep trap. There two charges are given where a level lies within 0.1 eV, and a neutral defect's spread carrier counts as given up. The screening length is 2π times the in-plane polarisability. One-electron levels are Kohn–Sham eigenvalues above that method's valence band, aligned by the far atoms with no charge correction. They're among the ten bands on either side of the last filled one, less those that spread over the cell. Without spin or spin–orbit coupling each holds two electrons. HSE06's solid reservoirs have r²SCAN+rVV10's cells, which are scaled to its own minimum unless they hold layers, chains or molecules. In a limit that is rich in one of the host's elements, the monolayer sets the other's, and no further compound is considered. A method in which the monolayer is unstable against its elements has no such limits. Heights count from the bent sheet, and nearest atoms are in Å from the defect's middle, with z along the normal. Moments are Hirshfeld's. A small v is a vacancy.", "notes": ["At the charge +2, r²SCAN+rVV10 didn't hold a further hole at the defect.", "In HSE06 the level to the charge -1 lies well inside the conduction band, and isn't listed.", "At the charge -2, r²SCAN+rVV10 didn't hold a further electron at the defect."], "host_values": {"lattice_constants_Å": {"HSE06": [4.039], "r²SCAN+rVV10": [4.007], "rev-vdW-DF2": [4.049]}, "bonds_in_HSE06_Å": {"In–Se": [2.65], "In–In": [2.8]}, "band_gap_eV": {"HSE06": 2.27, "screened hybrid": 3.18, "r²SCAN+rVV10": 2.07, "rev-vdW-DF2": 1.46, "r²SCAN+rVV10 with spin–orbit coupling": 2.05, "G₀W₀ from r²SCAN, on HSE06's structure": 3.02}, "valence_band_from_the_vacuum_eV": {"HSE06": -6.43, "screened hybrid": -6.95, "r²SCAN+rVV10": -6.27, "rev-vdW-DF2": -6.16, "r²SCAN+rVV10 with spin–orbit coupling": -6.24}, "static_screening_length_in_r²SCAN+rVV10_Å": 40.1, "carriers_trapped_by_the_perfect_sheet": {"about": "In the same cells and methods, the sheet with no defect was searched for a pair of holes or of electrons that traps itself, from joined atoms and broken bonds, and in HSE06 for a single carrier, from a few distortions. A positive depth means that they are lower trapped than in the band, and a negative one that the state is metastable. No barrier to trapping was calculated, and none of this was checked against a measurement.", "states": [{"carriers": "a hole", "structure_in_HSE06": "No bond is made or broken. The largest moment is 0.09 μB, on Se.", "transition": "(+1/0)", "above_the_valence_band_eV": {"HSE06": -0.24, "screened hybrid": 0.2}}, {"carriers": "two holes", "structure_in_HSE06": "One In lies 1.09 Å outwards from a site of In, with 3 Se at 2.52 Å. One In lies 1.09 Å outwards from a site of In, with 3 Se at 2.52 Å. Those two sites are 2.80 Å apart, one above the other.", "transition": "(+2/0)", "above_the_valence_band_eV": {"HSE06": -0.41, "screened hybrid": -0.05, "r²SCAN+rVV10": -0.74}}]}, "formation_energy_eV_per_formula_unit": {"HSE06": -1.29, "r²SCAN+rVV10": -1.2, "rev-vdW-DF2": -0.89}}, "formation_energy_when_neutral_eV": {"caution": "Some of these results are doubtful; see the notes after them.", "from bcc Rb": {"HSE06": -0.99, "r²SCAN+rVV10": -1.17, "rev-vdW-DF2": -1.39}, "notes_on_the_results": {"caution": ["A carrier spreads over the cell, so this value depends on the cell's size. In r²SCAN+rVV10 it moves by +0.33 eV from Γ to the zone's boundary."]}}, "energy_released_as_the_free_neutral_atom_joins_the_sheet_eV": {"HSE06": 1.73, "r²SCAN+rVV10": 1.99, "rev-vdW-DF2": 2.14}, "charge_with_the_Fermi_level_at_mid_gap": {"HSE06": "+1", "screened hybrid": "+1", "r²SCAN+rVV10": "+1", "rev-vdW-DF2": "+1"}, "charges_stable_within_the_gap": {"HSE06": [1, 0], "screened hybrid": [1, 0]}, "charge_transition_levels": [{"transition": "(+1/0)", "caution": "Some of these results are doubtful; see the notes after them.", "from_the_vacuum_eV": {"HSE06": -4.52, "screened hybrid": -4.48, "r²SCAN+rVV10": -4.53, "rev-vdW-DF2": -5.02, "r²SCAN+rVV10 with spin–orbit coupling": -4.52}, "above_the_valence_band_eV": {"HSE06": 1.92, "screened hybrid": 2.46, "r²SCAN+rVV10": 1.74, "rev-vdW-DF2": 1.13, "r²SCAN+rVV10 with spin–orbit coupling": 1.72}, "below_the_conduction_band_eV": {"HSE06": 0.35, "screened hybrid": 0.72, "r²SCAN+rVV10": 0.33, "rev-vdW-DF2": 0.33, "r²SCAN+rVV10 with spin–orbit coupling": 0.33}, "notes_on_the_results": {"caution": ["A carrier spreads over the cell, so this is a shallow, band-like level whose depth is mostly set by the cell's size, above all in the screened hybrid. In r²SCAN+rVV10 it moves by +0.33 eV from Γ to the zone's boundary."]}}], "agreement_of_the_methods": "HSE06, r²SCAN+rVV10 and rev-vdW-DF2 agree on the sign of the formation energy from the elements, and span 0.40 eV, or 29% of the largest. HSE06, screened hybrid, r²SCAN+rVV10 and rev-vdW-DF2 agree on its charge at mid-gap. From the vacuum, the 4 functionals' (+1/0) levels span 0.54 eV, or 24% of HSE06's gap.", "states": [{"charge": 1, "method": "HSE06", "net_spin_μB": 0, "structure": "One Rb lies 2.64 Å beyond the sheet's outer plane of atoms, in a hollow, with 3 Se at 3.53 Å.", "Bader_charges_e": ["Rb +0.91"], "one_electron_levels_in_the_gap_eV": {"HSE06": [], "r²SCAN+rVV10 with spin–orbit coupling": []}, "charge_correction_eV": 0.89, "nearest_atoms": ["Rb 0.00 0.00 5.23", "Se -2.00 1.16 2.57", "Se 2.01 1.16 2.58", "Se 0.01 -2.32 2.57", "In -2.04 -1.19 1.30", "In 0.01 2.36 1.30", "In 2.06 -1.19 1.30"], "next_states_found": [{"higher_by_eV": {"HSE06": 0.01}, "net_spin_μB": 0, "structure": "One Rb lies 2.67 Å beyond the sheet's outer plane of atoms, in line with a site of In along the normal, with 3 Se at 3.55 Å and 1 In at 4.04 Å."}]}, {"charge": 0, "method": "HSE06", "net_spin_μB": 1, "structure": "One Rb lies 2.52 Å beyond the sheet's outer plane of atoms, in a hollow, with 3 Se at 3.45 Å.", "Bader_charges_e": ["Rb +0.89"], "electrons_spread_over_the_cell": 1, "one_electron_levels_in_the_gap_eV": {"HSE06": [], "r²SCAN+rVV10 with spin–orbit coupling": []}, "nearest_atoms": ["Rb 0.00 0.00 5.10", "Se -2.01 1.16 2.56", "Se 0.01 -2.33 2.56", "Se 2.02 1.16 2.56", "In -2.04 -1.18 1.29", "In 0.01 2.37 1.29", "In 2.06 -1.19 1.30"], "next_states_found": [{"higher_by_eV": {"HSE06": 0.02}, "net_spin_μB": 1, "structure": "One Rb lies 2.57 Å beyond the sheet's outer plane of atoms, in line with a site of In along the normal, with 3 Se at 3.46 (×2) and 3.48 Å and 1 In at 3.94 Å."}]}], "lowest_neutral_shapes_of_the_search": [{"method": "r²SCAN+rVV10, roughly, in the small cell", "above_the_lowest_eV": 0.0, "net_spin_μB": 1, "structure": "One Rb lies 2.39 Å beyond the sheet's outer plane of atoms, in a hollow, with 3 Se at 3.36 Å and 2 In at 4.31 Å."}, {"method": "r²SCAN+rVV10, roughly, in the small cell", "above_the_lowest_eV": 0.06, "net_spin_μB": 1, "structure": "One Rb lies 2.46 Å beyond the sheet's outer plane of atoms, in line with a site of In along the normal, with 3 Se at 3.38 and 3.40 (×2) Å and 1 In at 3.82 Å."}, {"method": "r²SCAN+rVV10, roughly, in the small cell", "above_the_lowest_eV": 0.11, "net_spin_μB": 1, "structure": "One Rb lies 2.48 Å beyond the sheet's outer plane of atoms, in line with a site of In along the normal, with 3 Se at 3.38 Å and 1 In at 3.86 Å."}], "run_times": ["r²SCAN+rVV10 single point in our DFT code (36 atoms): 12 s on 4 vCPUs (AMD EPYC).", "r²SCAN+rVV10 rough relaxations of the search, up to eight in turn, in our DFT code, 16 runs (37 atoms): 59 to 13,291 s each on 4 vCPUs (AMD EPYC 9755).", "relaxations with a learned potential, and not DFT (37 atoms): 2 s on one shared H100.", "r²SCAN+rVV10 single point in our DFT code, 5 runs (144 to 145 atoms): 79 to 241 s each on 16 vCPUs (AMD EPYC, Intel Xeon 6975P-C).", "r²SCAN+rVV10 relaxation in our DFT code, 6 runs (145 atoms): 272 to 4,340 s each on 16 vCPUs (AMD EPYC 9755).", "r²SCAN+rVV10 relaxation in our DFT code, in which at least one calculation stopped for want of memory, 3 runs (145 atoms): 444 to 713 s each on 16 vCPUs (AMD EPYC 9755).", "r²SCAN+rVV10 relaxation in our DFT code, 3 runs (145 atoms): 17 to 22 s each on one H100.", "HSE06 single point in our DFT code (144 atoms): 15 s on one H200.", "HSE06 relaxation in our DFT code, 9 runs (145 atoms): 15 to 33 s each on one H100.", "HSE06 search for a lower electronic state in our DFT code, 5 runs (145 atoms): 50 to 60 s each on one H100.", "r²SCAN+rVV10 search for a lower electronic state in our DFT code, 5 runs (145 atoms): 394 to 980 s each on 16 vCPUs (AMD EPYC 9755, Intel Xeon 6975P-C).", "screened hybrid single point in our DFT code (144 atoms): 53 s on one H200.", "screened hybrid single point with a search for a lower electronic state in our DFT code, 3 runs (145 atoms): 75 to 179 s each on one H100.", "rev-vdW-DF2 single point in our DFT code (144 atoms): 48 s on 16 vCPUs (AMD EPYC).", "rev-vdW-DF2 relaxation with a search for a lower electronic state in our DFT code, 3 runs (145 atoms): 188 to 565 s each on 16 vCPUs (AMD EPYC 9755).", "r²SCAN+rVV10 spin–orbit single point in our DFT code (144 atoms): 18 s on one H200.", "r²SCAN+rVV10 spin–orbit single point with a search for a lower electronic state in our DFT code, 3 runs (145 atoms): 29 to 69 s each on one H100."]}